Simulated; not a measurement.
{"material": "Pm-3m ZrIr₃(111) on Pm-3m PrHg(111)", "family": "joints between two conductors", "design": {"substrate": "PrHg", "film": "ZrIr3", "fit": 1}, "method": "One abrupt interface between two stoichiometric slabs in vacuum, at 0 K, with the film strained to the substrate. Indices are on the axes of each space group's standard setting. Each crystal was relaxed beforehand in r²SCAN+rVV10 in VASP. The learned potential PET-MAD ranked its faces and endings, and with D3 chose the arrangement, and but for magnetic metals and some other magnets set the film's thinning and inner displacements and each slab's far face, which DFT holds as they are. r²SCAN+rVV10 in our DFT code (PAW, 480 eV, dipole correction) relaxed up to 6 Å on each side of the interface, and the same atoms of each slab alone, for up to three pairs of endings. The values are those of the pair with the highest work of separation less the cost of its two cuts, which is the potential's less what the bare slabs gain in DFT.", "check_against_measurements": {"summary": "The works were compared with published values for 30 pairs. The 6 pairs of solid elements, whose values rest on estimated surface energies, were 0.27 J/m² off (root mean square), but the 24 of a metal on a carbide, nitride or boride, mostly measured as liquid drops and then raised by 28% (the median by which the solid metals' calculated surface energies exceed their liquids' measured surface tensions), were 1.3 J/m² too high on average, and their differences hardly beat predicting none (1.15 against 1.26 J/m²). The work functions of 41 faces, nearly all of elements, were 0.31 eV off, and 0.11 eV too low on average. Works between other compounds, and the distance, are unchecked. About a fifth of the library was added after this comparison: most of its magnets, ordered alloys and semimetals, every crystal of over 24 atoms, and those with Pr, Nd or a noble gas.", "properties": {"work of separation": {"bar": "missed, with an error in a change of 1.18 J/m², against a bar of 0.45 and 1.44 for predicting no change", "least_change_taken_as_resolved": "1.45 J/m²"}, "contact potential": {"bar": "missed, with an error in a change of 0.41 eV, against a bar of 0.30 and 0.82 for predicting no change", "least_change_taken_as_resolved": "0.45 eV"}}}, "warnings": ["The 4f electrons of Pr are held in the core, as for a trivalent atom, by pslibrary's PAW files with an added f projector that was set by agreement with VASP.", "Nothing tests how far the two crystals would react in time, or whether this interface could be grown. Other faces, endings or oxygen contents can give very different values."], "substrate": {"formula": "PrHg", "space_group": "Pm-3m", "lattice_lengths_A": [3.825, 3.825, 3.825], "face": "(111)", "cells_in_the_ending": 1, "outer_planes_before_relaxing": "Hg, Pr at 1.1 Å, Hg at 2.2 Å", "on_the_relaxed_bare_face": "each element's outermost atom lies at a depth of 0.0 Å for Hg and 0.8 Å for Pr", "bare_work_function_eV": 3.67}, "film": {"formula": "ZrIr3", "space_group": "Pm-3m", "lattice_lengths_A": [3.943, 3.943, 3.943], "face": "(111)", "cells_in_the_ending": 1, "outer_planes_before_relaxing": "ZrIr₃, ZrIr₃ at 2.3 Å", "on_the_relaxed_bare_face": "each element's outermost atom lies at a depth of 0.0 Å for Zr and 0.2 Å for Ir", "note": "The lattice lengths are the unstrained crystal's, and the bare levels the strained film's.", "bare_work_function_eV": 4.84}, "fit": "1 cell of ZrIr₃(111) on 1 of PrHg(111), with [01-1] along [10-1], in 25.3 Å² and 36 atoms; the film is strained by −3.0% and −3.0% in the plane and +1.4% along its normal", "values": {"work_of_separation_J_per_m2": 3.37, "shortest_distance_across_A": 2.8, "contact_potential_eV": 1.17}, "standard_errors": {}, "definitions": {"work_of_separation_J_per_m2": "The energy to part the interface into two relaxed slabs, with the film still strained.", "shortest_distance_across_A": "The shortest distance between an atom of the substrate and one of the film.", "contact_potential_eV": "The film's work function less the substrate's, on the bare faces that join."}, "search": ["the learned potential PET-MAD, with D3's dispersion, relaxed 32 placings of 2 pairs of endings, and has a work of separation of 3.56 J/m² for this one", "PrHg ends, before relaxing and in one cell of its face, in Hg, Pr at 1.1 Å, Hg at 2.2 Å", "ZrIr₃ ends, before relaxing and in one cell of its face, in ZrIr₃, ZrIr₃ at 2.3 Å", "the potential has no spin, and was given La in place of Pr"], "other_endings": ["in the same DFT with PrHg ending in Pr, Hg at 1.1 Å, Pr at 2.2 Å, which ranks 0.26 J/m² behind: contact potential +2.20 eV and work of separation 3.09 J/m², with a bare work function of 2.64 eV for PrHg and Ir–Pr nearest across (its joined cell's furthest atom, of Hg, moved 0.63 Å; less sure, for a slab that may have changed form)"], "bonding": "shortest distance across 2.80 Å (Ir–Hg, the film's atom first); contacts within 1.17 times their covalent radii and 0.7 Å of both atoms' shortest: Ir–Hg 11.8 per nm² at 2.80 Å, Ir–Pr 11.8 per nm² at 3.02 Å", "structure": {"cell_A": [[5.41, 0.0, 0.0], [-2.705, 4.685, 0.0], [0.0, 0.0, 40.32]], "symbols": "Pr Hg Pr Hg Pr Hg Pr Hg Pr Hg Pr Hg Zr Ir Ir Ir Zr Ir Ir Ir Zr Ir Ir Ir Zr Ir Ir Ir Zr Ir Ir Ir Zr Ir Ir Ir", "substrate_atoms": 12, "positions_from_the_learned_potential_A": [[2.7, 4.67, 7.28], [-0.01, 3.11, 8.12], [2.7, 1.56, 9.43], [2.7, 4.68, 10.5], [-0.0, 3.12, 11.74], [2.7, 1.56, 12.87], [-0.0, 0.0, 13.98], [0.0, 3.13, 15.11], [2.72, 1.57, 16.16], [0.01, 0.01, 17.48], [0.02, 3.13, 19.08], [2.72, 1.57, 19.24], [0.02, 3.13, 33.04], [2.72, 3.13, 33.02], [1.37, 0.79, 33.02], [4.07, 0.79, 33.02], [2.72, 1.57, 30.78], [0.01, 1.57, 30.77], [1.37, 3.91, 30.77], [-1.34, 3.91, 30.77], [0.01, 0.01, 28.47], [2.72, 0.01, 28.47], [-1.34, 2.35, 28.47], [1.37, 2.35, 28.47], [0.02, 3.13, 26.18], [2.72, 3.13, 26.17], [1.37, 0.79, 26.17], [4.08, 0.79, 26.17], [2.72, 1.57, 23.9], [0.02, 1.56, 23.86], [1.38, 3.92, 23.86], [-1.34, 3.91, 23.86], [0.02, 0.01, 21.49], [2.72, 0.02, 21.59], [-1.34, 2.35, 21.59], [1.38, 2.35, 21.59]], "relaxed_positions_A": [[2.7, 4.67, 7.28], [-0.01, 3.11, 8.12], [2.7, 1.56, 9.43], [2.7, 4.68, 10.5], [-0.0, 3.12, 11.74], [2.7, 1.56, 12.87], [0.0, 0.0, 13.98], [0.01, 3.12, 15.11], [2.71, 1.56, 16.15], [-0.01, 0.01, 17.34], [0.0, 3.13, 18.96], [2.72, 1.57, 19.21], [0.03, 3.12, 33.01], [2.74, 3.12, 33.0], [1.39, 0.78, 33.0], [4.09, 0.78, 32.99], [2.73, 1.56, 30.75], [0.03, 1.56, 30.74], [1.38, 3.9, 30.74], [-1.32, 3.9, 30.74], [0.03, -0.0, 28.44], [2.74, -0.0, 28.44], [-1.32, 2.34, 28.44], [1.38, 2.34, 28.44], [0.03, 3.12, 26.13], [2.73, 3.12, 26.13], [1.38, 0.78, 26.13], [4.08, 0.78, 26.13], [2.73, 1.56, 23.87], [0.02, 1.55, 23.81], [1.38, 3.91, 23.81], [-1.34, 3.91, 23.81], [0.02, 0.0, 21.48], [2.72, 0.01, 21.54], [-1.34, 2.34, 21.54], [1.37, 2.35, 21.54]], "largest_force_eV_per_A": 0.021}, "run_times": ["structure search with the learned potential PET-MAD and D3 (36 atoms): 149 s on 16 vCPUs (AMD EPYC).", "r²SCAN+rVV10 relaxation of a slab in our DFT code, 5 runs (12 to 36 atoms): 42 to 119 s each on 16 vCPUs (AMD EPYC, Intel Xeon).", "r²SCAN+rVV10 single point of a slab in our DFT code, 5 runs (12 to 36 atoms): 24 to 131 s each on 16 vCPUs (AMD EPYC)."]}